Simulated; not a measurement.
{"formula": "Ti3NbSe8", "space_group": "R-3m", "property": "Bader charges", "method": {"name": "r²SCAN+rVV10, with Bader's analysis of the density", "program": "our DFT code", "known_error": "In our tests on over 100 crystals, our DFT code's and VASP's mean charges of an element differed by 0.01 e in the median, and by about 0.3 e at most, in perchlorates, where our DFT code's match a calculation with all the electrons."}, "notes": ["A Bader charge is not an oxidation state: in a salt it's usually smaller, and in an alloy it also counts how the atoms share the space.", "Our own script averages the atoms' charges, and gives any maximum of the density on a bond between two like atoms of a non-metal or metalloid to those atoms.", "Electrons between the atoms, as in an electride, count as an atom's unless the density has a maximum there."], "structure": {"cell": {"a": 7.047, "c": 18.947}, "sites": [["Ti", "9d", 0.5, 0, 0.5], ["Nb", "3b", 0, 0, 0.5], ["Se", "6c", 0, 0, 0.2477], ["Se", "18h", 0.1646, 0.8354, 0.084]], "relaxed_in": "r²SCAN+rVV10", "starting_structure": "a calculated one from the Alexandria database"}, "values": {"mean_charges_e": {"Ti": 1.68, "Nb": 1.71, "Se": -0.84}, "mean_basin_volumes_Å3": {"Ti": 9.6, "Nb": 13.2, "Se": 28.7}}, "ground_state": {"method": "r²SCAN+rVV10", "program": "our DFT code", "energy_above_hull_meV_per_atom": 25, "magnetic_order": "none"}, "notes_on_the_results": {"notes": ["The remaining notes are on the crystal's structure and ground state.", "The crystal's relaxation began in space group C2/m with 12 atoms in the primitive cell, and ended within 0.03 Å of the higher symmetry of space group R-3m."]}, "run_times": {"this_property": ["Our DFT code, r²SCAN+rVV10 single point with Bader charges (12 atoms, 336 k-points): 25 s on 16 vCPUs (AMD EPYC)."]}}